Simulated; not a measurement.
{"formula": "Ag2Mo3OSe6", "space_group": "P-62m", "property": "phonon spectrum", "method": {"name": "harmonic phonons by finite displacements in r²SCAN", "program": "Our DFT code for the forces and phonopy 4.13 for the interpolation, with our own scripts for the force constants and sums", "known_error": "In our tests of r²SCAN, 11 of 136 crystals with a measured structure had an imaginary mode, and in 7 crystals whose lowest mode was at 20i to 73i cm⁻¹, VASP's lay within 9 cm⁻¹ of it."}, "notes": ["The force constants are from frozen waves at 6 distinct wavevectors, on a superlattice that is at least 11 Å across.", "Its magnetic state has less symmetry than its space group, as has any distortion that comes with it, which can split modes, and where it makes two kinds of one named point, the softer is listed.", "The electrons are smeared by 0.15 eV, which weakens any anomaly that comes from the Fermi surface.", "The zone's boundary is listed only where a wave doubles the cell.", "The k-points can move a metal's low modes far: in our tests a denser mesh raised one by half in one metal, and made a large imaginary one real in another.", "The spectrum is that of this magnetic state, and weak moments that the real metal lacks could hide an instability.", "The dispersion's lines are in the reciprocal axes of the conventional cell, and run from Γ up to the wave that doubles the primitive cell. A point with * is interpolated, which is least sure for the lowest branches, and can make a real mode imaginary. The moments make some equivalent directions unlike. Each line is only one of those, and its indices don't say which.", "A negative frequency is an imaginary one.", "The remaining notes are on the crystal's structure and ground state.", "r²SCAN can give a metal moments that are too large, or that the real one lacks, and can choose the wrong order."], "caution": "Some of these results are doubtful; see the notes after them.", "structure": {"cell": {"a": 5.744, "c": 8.211}, "sites": [["Ag", "2c", "1/3", "2/3", 0], ["Mo", "3g", 0.3039, 0, 0.5], ["O", "1a", 0, 0, 0], ["Se", "2e", 0, 0, 0.2783], ["Se", "4h", "1/3", "2/3", 0.3074]], "relaxed_in": "r²SCAN", "starting_structure": "a calculated one, made by putting other elements into a structure from the Materials Project or the Crystallography Open Database and relaxing it with the learned potential PET-OMat"}, "values": {"has_imaginary_modes": true, "most_imaginary_frequency_cm-1": -318, "most_imaginary_at": "Γ", "highest_frequency_cm-1": 313, "optical_frequencies_at_gamma_cm-1": [-318, -114, -114, -36, -36, 63, 63, 115, 128, 130, 134, 135, 143, 143, 147, 164, 164, 204, 204, 210, 210, 219, 235, 252, 263, 263, 269, 275, 277, 277, 280, 280, 313], "frequencies_at_zone_boundary_cm-1": {"M": [-318, -116, -95, -34, -32, 21, 50, 70, 79, 90, 103, 107, 111, 120, 132, 147, 153, 158, 177, 180, 181, 197, 216, 221, 226, 228, 231, 257, 262, 275, 280, 280, 283, 287, 297, 298], "L": [-288, -117, -94, -34, -32, 27, 51, 84, 90, 94, 98, 106, 112, 118, 119, 153, 153, 171, 178, 184, 185, 202, 214, 215, 215, 221, 222, 260, 263, 275, 280, 283, 286, 288, 293, 296], "A": [-273, -116, -115, -36, -35, 12, 12, 52, 52, 76, 81, 105, 132, 132, 151, 151, 154, 167, 167, 173, 205, 205, 207, 207, 208, 209, 255, 261, 261, 277, 277, 277, 279, 279, 280, 300]}, "dispersion_cm-1": {"(ζ, 0, 0)": {"ζ = 0": [-318, -114, -114, -36, -36, 0, 0, 0, 63, 63, 115, 128, 130, 134, 135, 143, 143, 147, 164, 164, 204, 204, 209, 210, 219, 235, 252, 263, 263, 269, 275, 277, 277, 280, 280, 313], "ζ = 1/4*": [-318, -115, -105, -35, -34, 30, 38, 43, 70, 85, 106, 116, 123, 127, 128, 137, 149, 151, 167, 182, 195, 196, 214, 218, 223, 233, 237, 261, 262, 272, 276, 279, 282, 283, 285, 309], "ζ = 1/2": [-318, -116, -95, -34, -32, 21, 50, 70, 79, 90, 103, 107, 111, 120, 132, 147, 153, 158, 177, 180, 181, 197, 216, 221, 226, 228, 231, 257, 262, 275, 280, 280, 283, 287, 297, 298]}, "(ζ, ζ, 0)": {"ζ = 0": [-318, -114, -114, -36, -36, 0, 0, 0, 63, 63, 115, 128, 130, 134, 135, 143, 143, 147, 164, 164, 204, 204, 209, 210, 219, 235, 252, 263, 263, 269, 275, 277, 277, 280, 280, 313], "ζ = 1/3*": [-318, -107, -107, -40, -32, 43, 43, 83, 83, 94, 96, 105, 106, 112, 147, 148, 157, 157, 174, 177, 177, 202, 216, 220, 220, 231, 231, 259, 259, 279, 281, 283, 283, 290, 293, 293], "ζ = 1/2": [-318, -116, -95, -34, -32, 21, 50, 70, 79, 90, 103, 107, 111, 120, 132, 147, 153, 158, 177, 180, 181, 197, 216, 221, 226, 228, 231, 257, 262, 275, 280, 280, 283, 287, 297, 298]}, "(0, 0, ζ)": {"ζ = 0": [-318, -114, -114, -36, -36, 0, 0, 0, 63, 63, 115, 128, 130, 134, 135, 143, 143, 147, 164, 164, 204, 204, 209, 210, 219, 235, 252, 263, 263, 269, 275, 277, 277, 280, 280, 313], "ζ = 1/4*": [-296, -115, -115, -36, -36, 7, 7, 45, 58, 58, 93, 120, 133, 133, 147, 147, 153, 154, 165, 165, 205, 206, 207, 207, 212, 223, 255, 262, 262, 274, 275, 277, 277, 279, 280, 307], "ζ = 1/2": [-273, -116, -115, -36, -35, 12, 12, 52, 52, 76, 81, 105, 132, 132, 151, 151, 154, 167, 167, 173, 205, 205, 207, 207, 208, 209, 255, 261, 261, 277, 277, 277, 279, 279, 280, 300]}}, "density_of_states": {"bin_width_cm-1": 20, "percent_of_modes": [0, 3, 4, 3, 6, 7, 5, 6, 6, 6, 9, 6, 1, 10, 12, 2], "percent_imaginary": 13.9}, "mean_frequency_cm-1": null, "zero_point_energy_meV_per_atom": null, "vibrational_entropy_J_per_K_mol_atoms": null, "isochoric_heat_capacity_J_per_K_mol_atoms": null}, "ground_state": {"method": "r²SCAN", "program": "our DFT code", "energy_above_hull_meV_per_atom": 470, "magnetic_order": "antiferromagnetic", "kind_of_order_is_decided_in_this_method": false}, "notes_on_the_results": {"notes": ["Those differ slightly, which adds to the error of any difference between the runs, and can by itself fail a check.", "The imaginary modes weren't calculated again with more k-points, although too few can make one where the bands are steep.", "There are imaginary modes at 6 of the 6 wavevectors that were calculated. The lowest calculated mode is 318i cm⁻¹ at Γ. It has 93% of its kinetic energy on O, and moves the atoms mostly along c. O moves furthest. So in r²SCAN the crystal would distort at 0 K, but that functional can invent such a mode in a magnetic metal. In our test it gave a stable ferromagnet (hcp Co) a mode of about 250i cm⁻¹ in two codes, where PBEsol has a real one at 266 cm⁻¹. But 14% of the modes in its spectrum are imaginary, against 1% in that test.", "The sums over the modes don't count as values, since they need every mode to be real. With every imaginary mode, which is 13.9% of all, taken as a real one of the same size, the sums over the zone give a mean frequency of 175 cm⁻¹, a zero-point energy of 32.5 meV per atom, and at 298 K an entropy of 34.4 and a heat capacity of 23.2 J/(K·mol of atoms).", "The forces are those of its calculated antiferromagnetic order at 0 K.", "The remaining notes are on the crystal's structure and ground state.", "The magnetic order is undecided, since the lowest states are too close to rank with confidence."]}, "run_times": {"this_property": ["Our DFT code, r²SCAN single point, 34 runs (24 atoms, 192 k-points, spin-polarised): 58 s to 6.1 min each on 16 vCPUs, summing to 85 min.", "Our DFT code, r²SCAN single point, 59 runs (48 atoms, 96 k-points, spin-polarised): 22 to 88 min each on 16 vCPUs, summing to 45 h.", "phonopy, phonon spectrum and thermal properties from given force constants (12 atoms): 2 s on 4 vCPUs (AMD EPYC).", "phonopy, phonon density of states from given force constants (12 atoms): 2 s on 4 vCPUs (AMD EPYC).", "phonopy, phonon dispersion from given force constants (12 atoms): 1 s on 4 vCPUs (AMD EPYC).", "Together these used 735 vCPU-hours."]}}